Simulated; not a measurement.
{"formula": "CuCoP2O7", "space_group": "P1", "property": "orbital make-up of the electronic states", "method": {"name": "r²SCAN+U (U = 2.3 eV on Co), with Löwdin's projections of the states", "program": "our DFT code", "known_error": "In our tests on eleven compounds of Cr to Ni, VASP's U, which acts on other orbitals than our DFT code's, gave the d states 1 to 9 points more of the valence edge, in one made the lowest empty state another band's, and moved the d states' centre up by up to 0.4 eV and the anion's p down by up to 0.6 in the five where those were compared, while another choice of orbitals often changes a share by 10 to 60% of itself."}, "notes": ["Our DFT code projects the states on free atoms' orbitals, made orthogonal by Löwdin's method, and our own script averages over energy, so counts and shares are approximate.", "A shell's centre is the mean energy of the middle 80% of its filled states, over all its element's atoms, and its marks are the means around their 10% and 90% points. Its count includes its share of the bonds, so a formally empty shell has one too.", "Energies are from the valence-band top, and states are counted down to −12 eV. A shell may have gaps between its marks, so its centre is a mean and needn't be a level. Weight in a distant band can pull a mark far out, and the centre too.", "The U lowers the filled states of the shell that it acts on and raises the empty ones, so these figures depend on its size.", "The shares of the highest filled and the lowest empty state are means over any states that are degenerate with them. Those within 0.3 eV can differ, since a flatter band nearby can outweigh that state.", "The rest of the states lies in shells that aren't named, such as most elements' outer s, or in no orbital, as between the atoms. Most metals' empty p shells aren't projected on, so their neighbours' counts and shares take in part of that weight.", "The remaining notes are on the crystal's structure and ground state.", "r²SCAN binds monovalent Cu in oxides too weakly against divalent Cu and the metal, by about 0.1 eV for each Cu atom in our test against measurement. So it makes Cu₂O unstable against CuO and Cu, though the real one is stable.", "r²SCAN+U can choose the wrong magnetic order, or give one to a crystal that really has none."], "caution": "Some of these results are doubtful; see the notes after them.", "structure": {"cell": {"a": 4.553, "b": 5.234, "c": 5.409, "alpha": 101.3, "beta": 100.85, "gamma": 101.11}, "sites": [["Cu", "1a", 0, 0, 0], ["Co", "1a", 0.9899, 0.6452, 0.4061], ["P", "1a", 0.4231, 0.512, 0.8951], ["P", "1a", 0.6039, 0.0998, 0.4764], ["O", "1a", 0.2427, 0.3544, 0.0471], ["O", "1a", 0.2398, 0.671, 0.7518], ["O", "1a", 0.2906, 0.9322, 0.3091], ["O", "1a", 0.5322, 0.3079, 0.6959], ["O", "1a", 0.7277, 0.6954, 0.068], ["O", "1a", 0.7883, 0.2534, 0.325], ["O", "1a", 0.7876, 0.9318, 0.6182]], "relaxed_in": "r²SCAN+U (U = 2.3 eV on Co)", "starting_structure": "a calculated one from the Alexandria database"}, "values": {"filled_shells": {"Cu 3d": {"electrons_per_atom": 9.2, "centre_eV": -1.89, "lower_mark_eV": -4.5, "upper_mark_eV": -0.6}, "Co 3d": {"electrons_per_atom": 7.2, "centre_eV": -2.4, "lower_mark_eV": -5.4, "upper_mark_eV": -0.2}, "P 3p": {"electrons_per_atom": 1.1, "centre_eV": -6.4, "lower_mark_eV": -10.6, "upper_mark_eV": -2.8}, "O 2p": {"electrons_per_atom": 5.1, "centre_eV": -3.93, "lower_mark_eV": -7.8, "upper_mark_eV": -1.1}}, "shares_within_0.3_eV_of_the_valence_band_top_percent": {"Co 3d": 42, "O 2p": 31, "Cu 3d": 24, "P 3p": 1, "the rest": 2}, "shares_within_0.3_eV_of_the_conduction_band_bottom_percent": {"Cu 3d": 68, "O 2p": 25, "P 3p": 1, "Co 3d": 1, "the rest": 5}, "shares_of_the_highest_filled_state_percent": {"Co 3d": 45, "O 2p": 39, "Cu 3d": 13, "the rest": 2}, "shares_of_the_lowest_empty_state_percent": {"Cu 3d": 70, "O 2p": 21, "P 3p": 2, "the rest": 6}}, "ground_state": {"method": "r²SCAN+U", "program": "our DFT code", "energy_above_hull_meV_per_atom": 25, "magnetic_order": "antiferromagnetic"}, "notes_on_the_results": {"notes": ["What a shell has below the lowest energy that is counted, as in the 2s bands of N, O and F, is left out, so its count can be short. That limit may run through a band here, so the marks and centres of P 3p may depend on it.", "The remaining notes are on the crystal's structure and ground state.", "The crystal lies 25 meV per atom above another structure of this formula, one built by analogy with a form of ZnCoP₂O₇, in space group P2_1/c.", "The electrons with a U may settle in several states, and this is the lowest that a search found in this cell.", "The crystal has moments on Cu, which has no U, and in our tests on such compounds the gap in r²SCAN+U was typically a third of HSE06's."]}, "run_times": {"this_property": ["Our DFT code, r²SCAN+U single point with density of states (22 atoms, 75 k-points, 847-point k-mesh for the density of states, spin-polarised): 3.5 min on 16 vCPUs (AMD EPYC)."]}}